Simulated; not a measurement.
{"formula": "Gd2Cu2Tl", "space_group": "Cmmm", "property": "Bader charges", "method": {"name": "r²SCAN, with Bader's analysis of the density", "program": "our DFT code", "known_error": "In our tests on over 100 crystals, our DFT code's and VASP's mean charges of an element differed by 0.01 e in the median, and by about 0.3 e at most, in perchlorates, where our DFT code's match a calculation with all the electrons."}, "notes": ["A Bader charge is not an oxidation state: in a salt it's usually smaller, and in an alloy it also counts how the atoms share the space.", "Our own script averages the atoms' charges, and gives any maximum of the density on a bond between two like atoms of a non-metal or metalloid to those atoms.", "Electrons between the atoms, as in an electride, count as an atom's unless the density has a maximum there.", "The values leave out spin–orbit coupling.", "The remaining notes are on the crystal's structure and ground state.", "r²SCAN can choose the wrong magnetic order in a metal."], "values": {"mean_charges_e": {"Gd": 1.43, "Cu": -0.87, "Tl": -1.11}, "mean_basin_volumes_Å3": {"Gd": 19.3, "Cu": 19.1, "Tl": 33.2}}, "structure": {"cell": {"a": 4.194, "b": 14.11, "c": 3.719}, "sites": [["Gd", "4i", 0, 0.1343, 0], ["Cu", "4j", 0, 0.2975, 0.5], ["Tl", "2c", 0.5, 0, 0.5]], "relaxed_in": "r²SCAN", "starting_structure": "a calculated one, made by putting other elements into a structure from the Materials Project or the Crystallography Open Database and relaxing it with the learned potential PET-OMat"}, "ground_state": {"method": "r²SCAN", "program": "our DFT code", "energy_above_hull_meV_per_atom": 0, "magnetic_order": "ferromagnetic"}, "run_times": {"this_property": ["Our DFT code, r²SCAN single point with Bader charges (5 atoms, 768 k-points, spin-polarised): 71 s on 4 vCPUs (Intel Xeon)."]}}